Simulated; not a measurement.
{"formula": "K2Se", "space_group": "Fm-3m", "property": "relaxed structure and ground state", "method": {"name": "r²SCAN", "program": "VASP 6.6.1", "in_general": "The crystal is relaxed with density functional theory in VASP, a plane-wave PAW code, using r²SCAN, a meta-GGA functional, with spin. DFT starts from a learned potential's guess (PET-MAD or PET-OMat) where that lies near the starting structure, and from the starting structure too where the guess goes far. A few collinear magnetic orders are tried wherever a moment survives, and the relaxation keeps the starting symmetry unless such an order lowers it. All this is at 0 K, for perfectly ordered crystals, without zero-point energy, spin–orbit coupling, a Hubbard U or long-range dispersion forces. VASP gives the energies, forces and stresses, and our own optimiser moves the atoms and the cell, with the stress corrected for the finite cutoff."}, "values": {"volume_Å3_per_atom": 37.7, "density_g_per_cm3": 2.31, "formation_energy_eV_per_atom": -1.302, "cohesive_energy_eV_per_atom": 2.71, "band_gap_eV": 2.55, "least_direct_gap_eV": 2.68, "magnetic_order": "none"}, "structure": {"cell": {"a": 7.676}, "sites": [["K", "8c", 0.25, 0.25, 0.25], ["Se", "4a", 0, 0, 0]], "relaxed_in": "r²SCAN", "starting_structure": "a measured one from the Crystallography Open Database", "before_relaxation": {"space_group": "Fm-3m", "cell": {"a": 7.676}, "sites": [["K", "8c", 0.25, 0.25, 0.25], ["Se", "4a", 0, 0, 0]]}}, "measured": ["Measured at an unlisted temperature: a = 7.676 Å (Zintl et al., Zeitschrift für Elektrochemie und angewandte physikalische Chemie 40, 588, 1934; COD 1011376). Cells that old were often given in kX units, and so may be 0.2% too short. The relaxed volume is the same."], "notes_on_the_results": {"notes": ["Relaxed K₂Se: space group Fm-3m, 3 atoms in the primitive cell, 37.70 Å³ per atom, 2.31 g/cm³", "Neighbours: K has 4 Se at 3.32 Å [KSe₄ tetrahedron]. Se has 8 K at 3.32 Å [SeK₈ cube]. The shortest K–K distance is 3.84 Å.", "Formation energy: −1.302 eV per atom, from bcc K (space group Im-3m) and trigonal Se (space group P3_121).", "Magnetism: no moments survive from a start with parallel spins.", "Band gap (r²SCAN): 2.55 eV, indirect, from X to Γ. The least direct gap is 2.68 eV, at Γ."]}, "run_times": {"this_calculation": ["VASP, r²SCAN single point (3 atoms, 4×4×4 k-mesh, spin-polarised, light settings): 26 s on 4 vCPUs (AMD EPYC).", "The learned potential PET-OMat, finite-difference Hessian to precondition DFT's relaxation, 2 runs (3 atoms): 10 to 12 s each on 4 vCPUs (AMD EPYC).", "VASP, r²SCAN relaxation, 2 runs (3 atoms, 3 steps): 93 s (4×4×4 k-mesh) and 2.0 min (6×6×6 k-mesh) on 4 vCPUs (AMD EPYC).", "VASP, r²SCAN single point with band energies (3 atoms, 5×5×5 k-mesh, bands at 41 k-points): 29 s on 4 vCPUs (AMD EPYC).", "Together these used 19 vCPU-minutes."]}}